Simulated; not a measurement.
{"step": "CH3C(O)2CHC(CH3)O* → acac* + O*", "abbreviations": {"acac": "acetylacetonate, C5H7O2"}, "face": "Co(0001)", "about": "Part of a network of reactions for the thermal atomic layer deposition of Co on itself. The slab was cut from the crystal at rev-vdW-DF2's lattice (a = 2.478, c = 4.003 Å), and is 6.0 Å thick, with its lowest 50% of atoms held. It's a magnet in rev-vdW-DF2, with up to 1.7 μB on an atom, and the learned potentials that proposed its structures take no spin. In rev-vdW-DF2's tests of this slab with Cl, CO and an adatom, a finer k-mesh than the energies' moved an energy of adsorption by up to 0.02 eV (1.2%), a wider cell (where the site was the same) by 0.01 eV (0.7%), and more held layers by 0.02 eV (0.9%), where the percentages are of those energies' mean size. r²SCAN+rVV10 makes the clean slab a stronger magnet than rev-vdW-DF2 does (1.80 μB an atom against 1.67), and can stand apart on it: counted from CH₄ and H₂, it puts a C atom 0.67 eV higher, against at most 0.13 on the pure metals without spin.", "method": "Plane-wave PAW DFT in our DFT code. rev-vdW-DF2 made the structures and vibrations, from starts that learned potentials proposed, and r²SCAN+rVV10, optB88-vdW and RPBE are single points on those structures. optB88-vdW is close kin to rev-vdW-DF2, so their agreement shows little, and RPBE has no dispersion, so it binds large fragments too weakly. A star marks what is adsorbed. Each fragment is alone in its cell on a clean face, where a film that grows is crowded and rough. Energies are electronic, with no zero-point energy unless they say so. The slab is Co64, with its lowest 32 atoms held, in a cell of 0.85 nm² by 22.5 Å, with a dipole correction. Its k-mesh is 2×2 shifted for structures and 3×3 shifted for energies, which are extrapolated from a Gaussian smearing of 0.2 eV. Each energy had a search for lower electronic states. rev-vdW-DF2's also tested for a magnet, and the other methods have spin only where it found one. Wavenumbers are with the slab held still, so by the reduced mass the stretch of a bond to one of its atoms is too low, by up to about half where that atom is much the lighter. Reactants and products are each at their lowest found, and apart, from runs that aren't among those timed here. Atoms count as bonded within 1.22 times the sum of their covalent radii plus 0.1 Å, and hollows of different stacking aren't told apart.", "search": "The learned potential PET-MAD began 18 scans and 40 guesses with the bonds half made, and refined the lowest, which it also tried at 24 other places. Another learned potential climbed from 32 copies of the lowest tops. DFT tried 4 of the lowest paths, and a lower one may exist. Moves between sites and conformers are taken to be faster than the step. One calculator jumped between all these structures, which is the likely cause of any warning on its trajectory's energy.", "known_errors": ["Against 15 barriers of small molecules on Ru, Rh, Ir and NiAl, derived from measurements (three are those of functionals that match molecular beams, one of them RPBE), the mean absolute error was 0.41 eV (46% of the mean size) in rev-vdW-DF2, 0.50 (55%) in r²SCAN+rVV10, 0.35 (39%) in optB88-vdW and 0.16 (18%) in RPBE. On average rev-vdW-DF2 put the 7 from the gas 0.56 eV (77%) too low, the 5 splittings on the surface 0.29 eV (31%) too low and the 3 recombinations 0.28 eV (22%) too high. In rev-vdW-DF2, 29 differences between them of over 0.2 eV (0.87 on average) were 58% off, and 86% had the right sign. So rev-vdW-DF2 missed our pass mark (0.2 eV and 25%, with differences under 50% off and 85% right in sign). RPBE met it. Trends between faces are barely tested. No measured case had a halogen, a precursor or a large ligand, or was on Mo or a silicide.", "A random 162 steps were searched again on PET-MAD alone, about three times as hard and from another seed. In rev-vdW-DF2 its top was over 0.1 eV lower (about 14% of a typical barrier) in 24, and that much higher in 11. Only 10 of the lower ones were converged saddles that lead to the products, and those were at most 0.5 eV lower.", "As a test of the program alone, VASP made r²SCAN+rVV10 single points on the same structures for 1099 steps of smaller fragments without spin. Its barriers differed from our DFT code's by a mean 0.004 eV (0.6% of their mean size), and by at most 0.03."], "outcome": "The top is a saddle that was converged on DFT's forces, with a negative curvature along its mode. DFT relaxations from its two sides gave the structures before and after it. Those could stop at 0.05 eV/Å, so either may be a shelf and no true minimum.", "top_above_the_reactants_eV": {"rev-vdW-DF2": 0.1, "r²SCAN+rVV10": 0.18, "optB88-vdW": 0.09, "RPBE": 0.11, "range": "0.09 eV, 75% of their mean size (0.09 eV without RPBE)"}, "reaction_energy_eV": {"rev-vdW-DF2": -0.85, "r²SCAN+rVV10": -0.34, "optB88-vdW": -0.86, "RPBE": -0.77, "range": "0.52 eV, 74% of their mean size (0.52 eV without RPBE)", "signs": "agree"}, "rates": {"about": "By transition-state theory, at kT/h over the highest in free energy of the top and the two sides, with no tunnelling, diffusion or count of equivalent paths. Where two fragments meet, a constant is per site, and is to be multiplied by both coverages. The adsorbate's atoms vibrate harmonically on a rigid slab, with imaginary modes and those under 50 cm⁻¹ raised to that, which understates the entropy of what is loosely bound.", "°C": [200, 300, 400], "forward": {"rev-vdW-DF2_zero_point_change_to_the_top_eV": -0.02, "rev-vdW-DF2_prefactor_over_the_top_at_300_°C_per_s": "6.9e+12", "log10_rate_constant_per_s": {"rev-vdW-DF2": [12.0, 12.2, 12.3], "r²SCAN+rVV10": [11.1, 11.5, 11.7], "optB88-vdW": [12.1, 12.3, 12.4], "RPBE": [11.9, 12.1, 12.2], "range": [1.0, 0.8, 0.7], "range_without_RPBE": [1.0, 0.8, 0.7]}}, "backward": {"rev-vdW-DF2_zero_point_change_to_the_top_eV": -0.01, "rev-vdW-DF2_prefactor_over_the_top_at_300_°C_per_s": "5.4e+12", "log10_rate_constant_per_s": {"rev-vdW-DF2": [2.8, 4.5, 5.8], "r²SCAN+rVV10": [7.2, 8.2, 8.9], "optB88-vdW": [2.8, 4.5, 5.8], "RPBE": [3.5, 5.1, 6.3], "range": [4.4, 3.7, 3.1], "range_without_RPBE": [4.4, 3.7, 3.1]}}}, "in_rev-vdW-DF2": {"apart": {"CH3C(O)2CHC(CH3)O*": "C to 1 Co (×3); O to 2 Co (×2); O to 3 Co", "acac*": "C to 1 Co (×2); O to 2 Co (×2); C to 2 Co", "O*": "O to 3 Co"}, "along_the_path": {"before": {"eV_against_the_top_on_the_structures_mesh": -0.08, "parting_C9–O14_Å": 1.48, "bonded": "C to 1 Co (×3); O to 2 Co (×2); O to 3 Co"}, "top": {"eV_against_the_top_on_the_structures_mesh": 0.0, "parting_C9–O14_Å": 1.76, "bonded": "C to 1 Co (×3); O to 2 Co (×2); O to 3 Co"}, "after": {"eV_against_the_top_on_the_structures_mesh": -0.55, "parting_C9–O14_Å": 2.6, "bonded": "C to 1 Co (×2); O to 2 Co (×2); C to 2 Co; O to 3 Co"}}, "at_the_top": {"bonds_to_the_slab_Å": {"C5–Co(s)": [2.03], "O6–Co(s)": [2.0, 2.06], "C7–Co(s)": [2.14], "C9–Co(s)": [2.34], "O14–Co(s)": [1.93, 1.99, 2.0], "O15–Co(s)": [2.0, 2.12]}, "own_bonds_Å": {"C1–C5": 1.5, "C5–O6": 1.36, "C5–C7": 1.46, "C7–C9": 1.52, "C9–C10": 1.51, "C9–O14": 1.76, "C9–O15": 1.34}, "bader_charge_e": -1.8, "bader_charges_e": {"C1": 0.03, "C5": 0.48, "O6": -1.05, "C7": -0.2, "C9": 0.79, "C10": 0.05, "O14": -0.95, "O15": -1.11}, "work_function_eV": {"clean": 5.21, "with_it": 4.2}, "d_band_centre_of_the_bonded_atoms_when_clean_eV": -1.39, "moment_of_the_cell_μB": {"clean": 106.89, "with_it": 107.0}, "largest_move_of_a_slab_atom_Å": 0.21, "wavenumbers_cm-1": "318i 115 130 137 165 188 218 229 233 255 274 330 367 376 419 451 497 511 570 641 800 837 926 942 973 991 1008 1104 1141 1195 1221 1331 1344 1347 1406 1418 1422 1425 2905 2947 2966 2996 3022 3023 3051", "structure_Å": "C1 0.00 0.00 2.98; H2 0.82 -0.66 2.66; H3 0.25 0.39 3.98; H4 -0.92 -0.59 3.05; C5 -0.16 1.15 2.03; O6 1.00 1.79 1.70; C7 -1.43 1.85 1.90; H8 -2.26 1.30 2.39; C9 -1.55 3.34 2.17; C10 -1.93 3.72 3.58; H11 -2.11 4.80 3.62; H12 -2.83 3.19 3.90; H13 -1.10 3.46 4.25; O14 -3.02 3.82 1.32; O15 -0.56 4.09 1.65; Co(s) -0.76 0.90 0.11; Co(s) 1.83 0.95 0.08; Co(s) 0.65 3.15 0.18; Co(s) -1.90 3.01 -0.12; Co(s) -4.38 3.07 0.09; Co(s) -3.13 5.28 0.07; Co(s) -0.64 5.29 0.05"}}, "run_times": ["a search for a fragment's poses with the learned potential PET-MAD (79 atoms): 543 s on 16 vCPUs (AMD EPYC).", "a search for a step's saddles with the learned potential PET-MAD (79 atoms): 1,020 s on 16 vCPUs (Intel Xeon).", "rev-vdW-DF2 search for a saddle and its ends in our DFT code, with the learned potential PET-MAD choosing the steps, 2 runs (79 atoms): 523 to 1,960 s each on 16 vCPUs (AMD EPYC, Intel Xeon).", "rev-vdW-DF2 relaxation of a slab in our DFT code (64 atoms): 82 s on 16 vCPUs (Intel Xeon).", "rev-vdW-DF2 single point on a slab in our DFT code, with a search for lower electronic states, 3 runs (64 to 79 atoms): 138 to 353 s each on 16 vCPUs (Intel Xeon).", "r²SCAN+rVV10 single point on a slab in our DFT code, with a search for lower electronic states, 2 runs (64 to 79 atoms): 241 to 373 s each on 16 vCPUs (AMD EPYC, Intel Xeon).", "optB88-vdW single point on a slab in our DFT code, with a search for lower electronic states, 2 runs (64 to 79 atoms): 277 to 429 s each on 16 vCPUs (Intel Xeon).", "RPBE single point on a slab in our DFT code, with a search for lower electronic states, 2 runs (64 to 79 atoms): 124 to 426 s each on 16 vCPUs (AMD EPYC, Intel Xeon).", "searches for saddles and their ends with a learned potential, and not DFT (79 atoms): 28 s on one shared H100.", "rev-vdW-DF2 force constants of an adsorbate by finite differences in our DFT code, 3 runs (79 atoms): 797 to 1,926 s each on 16 vCPUs (AMD EPYC, Intel Xeon)."]}